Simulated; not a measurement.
{"formula": "Ti6Co7Al16", "space_group": "Fm-3m", "property": "a calculation that gave no result", "of": {"calculation": "magnetocrystalline anisotropy", "settings": {"functional": "r2SCAN", "self-consistent": false}}, "method": {"name": "magnetocrystalline anisotropy, for the crystal as relaxed in r²SCAN", "program": "dft"}, "notes": ["The remaining notes are on the crystal's structure and ground state.", "r²SCAN puts the magnetic metals Cr, Fe and Co too low in energy beside many of their compounds, so one that has been made can seem unstable, most of all where that element is among its competing phases."], "caution": "The crystal's structure or ground state is in some doubt; see the notes after the results.", "structure": {"cell": {"a": 11.686}, "sites": [["Ti", "24e", 0.3094, 0, 0], ["Co", "4a", 0, 0, 0], ["Co", "24d", 0, 0.25, 0.25], ["Al", "32f", 0.1186, 0.1186, 0.1186], ["Al", "32f", 0.338, 0.338, 0.338]], "relaxed_in": "r²SCAN", "starting_structure": "a calculated one from the Materials Project"}, "ground_state": {"method": "r²SCAN", "program": "dft", "energy_above_hull_meV_per_atom": 23, "magnetic_order": "ferrimagnetic"}, "notes_on_the_results": {"notes": ["The anisotropy is not settled, since the spins' response to spin–orbit coupling could not be solved.", "The remaining notes are on the crystal's structure and ground state.", "DFT often gives a metal weak moments that the real one lacks, so this one's may not be real."]}, "run_times": {"this_calculation": ["r²SCAN single point with force-theorem magnetic anisotropy, stopped by an error (29 atoms, 5×5×5 k-mesh, spin-polarised): 47 s on 16 vCPUs (AMD EPYC)."]}}